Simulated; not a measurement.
{"formula": "SrMg2Zn2Ge2", "space_group": "R-3m", "property": "electric field gradients and quadrupole couplings", "method": {"name": "r²SCAN", "program": "dft", "known_error": "In our tests on 74 crystals, 83 quadrupole couplings of various elements lay typically 10% from the measured ones, and within 25% four times in five, though small ones can be far off."}, "notes": ["The gradients are for atoms at rest. Vzz is the tensor's principal value of largest size. A coupling is the size of eQVzz/h, for the isotope's tabulated quadrupole moment Q (Stone, IAEA, INDC(NDS)-0833, 2021)."], "caution": "Some of these results are doubtful; see the notes after them.", "values": {"sites": {"Sr": {"Vzz_1e21_V_per_m2": -0.53, "asymmetry": 0.0, "isotope": "87Sr", "quadrupole_coupling_size_MHz": 3.91, "highest_NQR_line_MHz": 0.652}, "Mg": {"Vzz_1e21_V_per_m2": 0.1, "asymmetry": 0.0, "isotope": "25Mg", "quadrupole_coupling_size_MHz": 0.504, "highest_NQR_line_MHz": 0.151}, "Zn": {"Vzz_1e21_V_per_m2": -1.05, "asymmetry": 0.0, "Vzz_axis": "along c (towards a neighbouring Zn)", "isotope": "67Zn", "quadrupole_coupling_size_MHz": 3.11, "highest_NQR_line_MHz": 0.932}, "Ge": {"Vzz_1e21_V_per_m2": -4.06, "asymmetry": 0.0, "isotope": "73Ge", "quadrupole_coupling_size_MHz": 19.3, "highest_NQR_line_MHz": 3.21}}}, "structure": {"cell": {"a": 4.456, "c": 25.21}, "sites": [["Sr", "3a", 0, 0, 0], ["Mg", "6c", 0, 0, 0.1396], ["Zn", "6c", 0, 0, 0.4456], ["Ge", "6c", 0, 0, 0.252]], "relaxed_in": "r²SCAN", "starting_structure": "a calculated one from the Alexandria database"}, "ground_state": {"method": "r²SCAN", "program": "dft", "energy_above_hull_meV_per_atom": 132, "magnetic_order": "none"}, "notes_on_the_results": {"notes": ["At Zn, a coarser mesh of k-points changes the gradient by 8%.", "At Sr, Mg and Ge, a coarser mesh of k-points may change the gradient by up to a quarter, or by 0.04 × 10²¹ V/m² where it is small."]}, "run_times": {"this_property": ["r²SCAN single point with electric field gradients (7 atoms, 2,916 k-points): 18 s on 16 vCPUs (Intel Xeon).", "r²SCAN single point with electric field gradients (7 atoms, 1,372 k-points): 26 s on 4 vCPUs (Intel Xeon).", "Together these used 6.5 vCPU-minutes."]}}